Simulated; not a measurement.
{"series": "Sb on Si in SiGe", "what_changes": "the dopant's concentration, and with it the shape of its ordered array", "about": "These values are gathered from the members' own records, and the series may have further members that aren't given here. A pair of members is compared in the methods that have both. The methods disagree on it if two put it in opposite orders, each by more than any stated margin, and it's otherwise too close to tell if one is within that margin. Signs are counted likewise. A percentage is null where the mean size is within the margin. Agreement between methods doesn't show that they're right.", "quantities": [{"quantity": "free electrons for each dopant, with holes negative", "methods_and_checks": ["Plane-wave PAW calculations in VASP 6.6.1 (our patched build) of ordered supercells with the undoped lattice, on r²SCAN's structures (with rVV10 in a layered host), with no spin–orbit coupling. Our own script unfolds their bands onto the host's."], "members": [{"member": "0.926% of the Si sites (2.2×10²⁰ cm⁻³)", "r²SCAN": 1.0, "TASK": 1.0, "LAK": 1.0}, {"member": "1.56% of the Si sites (3.7×10²⁰ cm⁻³)", "HSE06": 1.0, "r²SCAN": 1.0, "TASK": 1.0, "LAK": 1.0}, {"member": "3.12% of the Si sites (7.3×10²⁰ cm⁻³)", "HSE06": 1.0, "r²SCAN": 1.0, "TASK": 1.0, "LAK": 1.0}, {"member": "3.7% of the Si sites (8.7×10²⁰ cm⁻³)", "HSE06": 1.0, "r²SCAN": 1.0, "TASK": 1.0, "LAK": 1.0}, {"member": "6.25% of the Si sites (1.5×10²¹ cm⁻³)", "HSE06": 1.0, "r²SCAN": 1.0, "TASK": 1.0, "LAK": 1.0}], "agreement": {"margin": 0.15, "all methods": {"on_each_member's_sign": {"agree": 5, "disagree": 0}, "on_each_pair's_order": {"agree": 0, "disagree": 0, "too_close_to_tell": 10}}, "TASK against r²SCAN": {"on_each_member's_sign": {"agree": 5, "disagree": 0}, "on_each_pair's_order": {"agree": 0, "disagree": 0, "too_close_to_tell": 10}, "mean_difference": 0.0, "mean_absolute_difference_as_percent_of_the_mean_size": 0.0, "mean_absolute_difference_in_changes_between_members_as_percent_of_their_mean_size": null}, "LAK against r²SCAN": {"on_each_member's_sign": {"agree": 5, "disagree": 0}, "on_each_pair's_order": {"agree": 0, "disagree": 0, "too_close_to_tell": 10}, "mean_difference": 0.0, "mean_absolute_difference_as_percent_of_the_mean_size": 0.0, "mean_absolute_difference_in_changes_between_members_as_percent_of_their_mean_size": null}, "HSE06 against r²SCAN": {"on_each_member's_sign": {"agree": 4, "disagree": 0}, "on_each_pair's_order": {"agree": 0, "disagree": 0, "too_close_to_tell": 6}, "mean_difference": 0.0, "mean_absolute_difference_as_percent_of_the_mean_size": 0.0, "mean_absolute_difference_in_changes_between_members_as_percent_of_their_mean_size": null}}}, {"quantity": "the change in the gap between the host's band edges, at the undoped lattice, in eV", "methods_and_checks": ["Plane-wave PAW calculations in VASP 6.6.1 (our patched build) of ordered supercells with the undoped lattice, on r²SCAN's structures (with rVV10 in a layered host), with no spin–orbit coupling. Our own script unfolds their bands onto the host's. None of these functionals has the carriers' dynamical screening, which narrows a real doped crystal's gap, and only the hybrid has part of their exchange. The gap's narrowing by carriers missed our check: for Si in β-Ga₂O₃ and Zn in GaAs, HSE06 gave only about 12% of that inferred from measurements, and the meta-GGAs about 5%. For 11 isovalent dopants in tetrahedral hosts and In₂O₃, HSE06's change of gap, with the lattice free, always had the measured sign, and a median error of 0.02 eV, or 18% (15 to 34% in the meta-GGAs). It missed our check on the differences between one host's dopants. The array's shape matters. For 147 dopants in two shapes of cell, scaled to one concentration, r²SCAN's change of gap differed by a median of 0.012 eV (28% of it), and for one in ten by over 0.04 eV, or more than its own size. The edges are the host's own, at Γ and at 0.83 of the way from Γ to X, and each is the mean of any states that the dopant splits, at one k-point of the cell. Its own states, a split-off one or another valley may lie further into the gap."], "members": [{"member": "0.926% of the Si sites (2.2×10²⁰ cm⁻³)", "r²SCAN": -0.009, "TASK": -0.015, "LAK": -0.011}, {"member": "1.56% of the Si sites (3.7×10²⁰ cm⁻³)", "HSE06": -0.023, "r²SCAN": -0.011, "TASK": -0.021, "LAK": -0.013}, {"member": "3.12% of the Si sites (7.3×10²⁰ cm⁻³)", "HSE06": -0.033, "r²SCAN": -0.015, "TASK": -0.032, "LAK": -0.019}, {"member": "3.7% of the Si sites (8.7×10²⁰ cm⁻³)", "HSE06": -0.042, "r²SCAN": -0.015, "TASK": -0.033, "LAK": -0.02}, {"member": "6.25% of the Si sites (1.5×10²¹ cm⁻³)", "HSE06": -0.068, "r²SCAN": -0.026, "TASK": -0.057, "LAK": -0.036}], "agreement": {"margin": 0.01, "all methods": {"on_each_member's_sign": {"agree": 4, "disagree": 0, "too_close_to_tell": 1}, "on_each_pair's_order": {"agree": 4, "disagree": 0, "too_close_to_tell": 6}}, "TASK against r²SCAN": {"on_each_member's_sign": {"agree": 4, "disagree": 0, "too_close_to_tell": 1}, "on_each_pair's_order": {"agree": 4, "disagree": 0, "too_close_to_tell": 6}, "mean_difference": -0.0164, "mean_absolute_difference_as_percent_of_the_mean_size": 107.9, "mean_absolute_difference_in_changes_between_members_as_percent_of_their_mean_size": null}, "LAK against r²SCAN": {"on_each_member's_sign": {"agree": 4, "disagree": 0, "too_close_to_tell": 1}, "on_each_pair's_order": {"agree": 4, "disagree": 0, "too_close_to_tell": 6}, "mean_difference": -0.0046, "mean_absolute_difference_as_percent_of_the_mean_size": 30.3, "mean_absolute_difference_in_changes_between_members_as_percent_of_their_mean_size": null}, "HSE06 against r²SCAN": {"on_each_member's_sign": {"agree": 4, "disagree": 0}, "on_each_pair's_order": {"agree": 3, "disagree": 0, "too_close_to_tell": 3}, "mean_difference": -0.0248, "mean_absolute_difference_as_percent_of_the_mean_size": 147.8, "mean_absolute_difference_in_changes_between_members_as_percent_of_their_mean_size": null}}}, {"quantity": "the change in the gap once the lattice is free, in eV", "methods_and_checks": ["Plane-wave PAW calculations in VASP 6.6.1 (our patched build) of ordered supercells with the undoped lattice, on r²SCAN's structures (with rVV10 in a layered host), with no spin–orbit coupling. Our own script unfolds their bands onto the host's. None of these functionals has the carriers' dynamical screening, which narrows a real doped crystal's gap, and only the hybrid has part of their exchange. The gap's narrowing by carriers missed our check: for Si in β-Ga₂O₃ and Zn in GaAs, HSE06 gave only about 12% of that inferred from measurements, and the meta-GGAs about 5%. For 11 isovalent dopants in tetrahedral hosts and In₂O₃, HSE06's change of gap, with the lattice free, always had the measured sign, and a median error of 0.02 eV, or 18% (15 to 34% in the meta-GGAs). It missed our check on the differences between one host's dopants. The array's shape matters. For 147 dopants in two shapes of cell, scaled to one concentration, r²SCAN's change of gap differed by a median of 0.012 eV (28% of it), and for one in ten by over 0.04 eV, or more than its own size. The edges are the host's own, at Γ and at 0.83 of the way from Γ to X, and each is the mean of any states that the dopant splits, at one k-point of the cell. Its own states, a split-off one or another valley may lie further into the gap. To that is added the undoped host's change of gap, in r²SCAN, under the strain that would free the doped cell."], "members": [{"member": "0.926% of the Si sites (2.2×10²⁰ cm⁻³)", "r²SCAN": -0.005, "TASK": -0.011, "LAK": -0.007}, {"member": "1.56% of the Si sites (3.7×10²⁰ cm⁻³)", "HSE06": -0.016, "r²SCAN": -0.005, "TASK": -0.014, "LAK": -0.007}, {"member": "3.12% of the Si sites (7.3×10²⁰ cm⁻³)", "HSE06": -0.02, "r²SCAN": -0.002, "TASK": -0.019, "LAK": -0.007}, {"member": "3.7% of the Si sites (8.7×10²⁰ cm⁻³)", "HSE06": -0.027, "r²SCAN": 0.0, "TASK": -0.018, "LAK": -0.005}, {"member": "6.25% of the Si sites (1.5×10²¹ cm⁻³)", "HSE06": -0.043, "r²SCAN": -0.001, "TASK": -0.031, "LAK": -0.011}], "agreement": {"margin": 0.01, "all methods": {"on_each_member's_sign": {"agree": 0, "disagree": 0, "too_close_to_tell": 5}, "on_each_pair's_order": {"agree": 0, "disagree": 0, "too_close_to_tell": 10}}, "TASK against r²SCAN": {"on_each_member's_sign": {"agree": 0, "disagree": 0, "too_close_to_tell": 5}, "on_each_pair's_order": {"agree": 0, "disagree": 0, "too_close_to_tell": 10}, "mean_difference": -0.016, "mean_absolute_difference_as_percent_of_the_mean_size": null, "mean_absolute_difference_in_changes_between_members_as_percent_of_their_mean_size": null}, "LAK against r²SCAN": {"on_each_member's_sign": {"agree": 0, "disagree": 0, "too_close_to_tell": 5}, "on_each_pair's_order": {"agree": 0, "disagree": 0, "too_close_to_tell": 10}, "mean_difference": -0.0048, "mean_absolute_difference_as_percent_of_the_mean_size": null, "mean_absolute_difference_in_changes_between_members_as_percent_of_their_mean_size": null}, "HSE06 against r²SCAN": {"on_each_member's_sign": {"agree": 0, "disagree": 0, "too_close_to_tell": 4}, "on_each_pair's_order": {"agree": 0, "disagree": 0, "too_close_to_tell": 6}, "mean_difference": -0.0245, "mean_absolute_difference_as_percent_of_the_mean_size": null, "mean_absolute_difference_in_changes_between_members_as_percent_of_their_mean_size": null}}}, {"quantity": "the Fermi level's depth into the conduction band, in eV", "methods_and_checks": ["Plane-wave PAW calculations in VASP 6.6.1 (our patched build) of ordered supercells with the undoped lattice, on r²SCAN's structures (with rVV10 in a layered host), with no spin–orbit coupling. Our own script unfolds their bands onto the host's. The rise of the absorption edge, or of the Fermi level over the valence edge, missed our check: for 10 donors in oxides and GaN, HSE06's was always above the measured one, by a median of 0.24 eV, or 82%, and the meta-GGAs' by 0.23 to 0.29 eV. It had the right order in 39 of the 41 pairs of one lab's samples that differ by over 0.05 eV. Between two shapes of cell, for 120 donors and acceptors in r²SCAN, the dopant's effect on the Fermi level differed by a median of 0.006 eV (2% of its depth), and for one in ten by over 0.04 eV (9%). Its effect on the mass differed by under 4% of the mass for nine in ten."], "members": [{"member": "0.926% of the Si sites (2.2×10²⁰ cm⁻³)", "r²SCAN": 0.105, "TASK": 0.103, "LAK": 0.102}, {"member": "1.56% of the Si sites (3.7×10²⁰ cm⁻³)", "HSE06": 0.153, "r²SCAN": 0.147, "TASK": 0.145, "LAK": 0.142}, {"member": "3.12% of the Si sites (7.3×10²⁰ cm⁻³)", "HSE06": 0.236, "r²SCAN": 0.227, "TASK": 0.23, "LAK": 0.219}, {"member": "3.7% of the Si sites (8.7×10²⁰ cm⁻³)", "HSE06": 0.269, "r²SCAN": 0.259, "TASK": 0.264, "LAK": 0.252}, {"member": "6.25% of the Si sites (1.5×10²¹ cm⁻³)", "HSE06": 0.369, "r²SCAN": 0.353, "TASK": 0.363, "LAK": 0.342}], "agreement": {"margin": 0.03, "all methods": {"on_each_member's_sign": {"agree": 5, "disagree": 0}, "on_each_pair's_order": {"agree": 10, "disagree": 0}}, "TASK against r²SCAN": {"on_each_member's_sign": {"agree": 5, "disagree": 0}, "on_each_pair's_order": {"agree": 10, "disagree": 0}, "mean_difference": 0.0028, "mean_absolute_difference_as_percent_of_the_mean_size": 2.0, "mean_absolute_difference_in_changes_between_members_as_percent_of_their_mean_size": 5.1}, "LAK against r²SCAN": {"on_each_member's_sign": {"agree": 5, "disagree": 0}, "on_each_pair's_order": {"agree": 10, "disagree": 0}, "mean_difference": -0.0068, "mean_absolute_difference_as_percent_of_the_mean_size": 3.1, "mean_absolute_difference_in_changes_between_members_as_percent_of_their_mean_size": 3.1}, "HSE06 against r²SCAN": {"on_each_member's_sign": {"agree": 4, "disagree": 0}, "on_each_pair's_order": {"agree": 6, "disagree": 0}, "mean_difference": 0.0103, "mean_absolute_difference_as_percent_of_the_mean_size": 4.2, "mean_absolute_difference_in_changes_between_members_as_percent_of_their_mean_size": 4.8}}}, {"quantity": "the electrons' optical mass, in free electron masses", "methods_and_checks": ["Plane-wave PAW calculations in VASP 6.6.1 (our patched build) of ordered supercells with the undoped lattice, on r²SCAN's structures (with rVV10 in a layered host), with no spin–orbit coupling. Our own script unfolds their bands onto the host's. The masses missed our check against measured plasma energies: for 10 pairs of host and dopant, HSE06's median error was 32%, and the meta-GGAs' 19 to 34%. In HSE06, Mo in In₂O₃ got no mass, and counts as a miss. P in Ge was within 1%, Sn in In₂O₃ about 10% too light, C in GaAs 45% too heavy, and Nb in SrTiO₃ 65% too light. Two labs' masses for Al in ZnO themselves differ by a factor of 1.8. Between two shapes of cell, for 120 donors and acceptors in r²SCAN, the dopant's effect on the Fermi level differed by a median of 0.006 eV (2% of its depth), and for one in ten by over 0.04 eV (9%). Its effect on the mass differed by under 4% of the mass for nine in ten."], "members": [{"member": "0.926% of the Si sites (2.2×10²⁰ cm⁻³)", "r²SCAN": 0.317, "TASK": 0.312, "LAK": 0.316}, {"member": "1.56% of the Si sites (3.7×10²⁰ cm⁻³)", "HSE06": 0.323, "r²SCAN": 0.333, "TASK": 0.323, "LAK": 0.339}, {"member": "3.12% of the Si sites (7.3×10²⁰ cm⁻³)", "HSE06": 0.36, "r²SCAN": 0.372, "TASK": 0.357, "LAK": 0.381}, {"member": "3.7% of the Si sites (8.7×10²⁰ cm⁻³)", "HSE06": 0.362, "r²SCAN": 0.377, "TASK": 0.361, "LAK": 0.385}, {"member": "6.25% of the Si sites (1.5×10²¹ cm⁻³)", "HSE06": 0.374, "r²SCAN": 0.392, "TASK": 0.382, "LAK": 0.406}], "agreement": {"margin": 0.03, "all methods": {"on_each_member's_sign": {"agree": 5, "disagree": 0}, "on_each_pair's_order": {"agree": 6, "disagree": 0, "too_close_to_tell": 4}}, "TASK against r²SCAN": {"on_each_member's_sign": {"agree": 5, "disagree": 0}, "on_each_pair's_order": {"agree": 6, "disagree": 0, "too_close_to_tell": 4}, "mean_difference": -0.0112, "mean_absolute_difference_as_percent_of_the_mean_size": 3.1, "mean_absolute_difference_in_changes_between_members_as_percent_of_their_mean_size": 13.9}, "LAK against r²SCAN": {"on_each_member's_sign": {"agree": 5, "disagree": 0}, "on_each_pair's_order": {"agree": 6, "disagree": 0, "too_close_to_tell": 4}, "mean_difference": 0.0072, "mean_absolute_difference_as_percent_of_the_mean_size": 2.1, "mean_absolute_difference_in_changes_between_members_as_percent_of_their_mean_size": 17.0}, "HSE06 against r²SCAN": {"on_each_member's_sign": {"agree": 4, "disagree": 0}, "on_each_pair's_order": {"agree": 3, "disagree": 0, "too_close_to_tell": 3}, "mean_difference": -0.0138, "mean_absolute_difference_as_percent_of_the_mean_size": 3.7, "mean_absolute_difference_in_changes_between_members_as_percent_of_their_mean_size": 14.8}}}, {"quantity": "the electrons' optical mass over that of the undoped host's rigid bands with as many, less one, in %", "methods_and_checks": ["Plane-wave PAW calculations in VASP 6.6.1 (our patched build) of ordered supercells with the undoped lattice, on r²SCAN's structures (with rVV10 in a layered host), with no spin–orbit coupling. Our own script unfolds their bands onto the host's. Between two shapes of cell, for 120 donors and acceptors in r²SCAN, the dopant's effect on the Fermi level differed by a median of 0.006 eV (2% of its depth), and for one in ten by over 0.04 eV (9%). Its effect on the mass differed by under 4% of the mass for nine in ten."], "members": [{"member": "0.926% of the Si sites (2.2×10²⁰ cm⁻³)", "r²SCAN": 2.0, "TASK": 3.0, "LAK": 0.0}, {"member": "1.56% of the Si sites (3.7×10²⁰ cm⁻³)", "HSE06": 0.0, "r²SCAN": 1.0, "TASK": 1.0, "LAK": 1.0}, {"member": "3.12% of the Si sites (7.3×10²⁰ cm⁻³)", "HSE06": 1.0, "r²SCAN": 1.0, "TASK": 2.0, "LAK": 2.0}, {"member": "3.7% of the Si sites (8.7×10²⁰ cm⁻³)", "HSE06": -1.0, "r²SCAN": 0.0, "TASK": 1.0, "LAK": 1.0}, {"member": "6.25% of the Si sites (1.5×10²¹ cm⁻³)", "HSE06": -1.0, "r²SCAN": 0.0, "TASK": 0.0, "LAK": 0.0}], "agreement": {"margin": 8.0, "all methods": {"on_each_member's_sign": {"agree": 0, "disagree": 0, "too_close_to_tell": 5}, "on_each_pair's_order": {"agree": 0, "disagree": 0, "too_close_to_tell": 10}}, "TASK against r²SCAN": {"on_each_member's_sign": {"agree": 0, "disagree": 0, "too_close_to_tell": 5}, "on_each_pair's_order": {"agree": 0, "disagree": 0, "too_close_to_tell": 10}, "mean_difference": 0.6, "mean_absolute_difference_as_percent_of_the_mean_size": null, "mean_absolute_difference_in_changes_between_members_as_percent_of_their_mean_size": null}, "LAK against r²SCAN": {"on_each_member's_sign": {"agree": 0, "disagree": 0, "too_close_to_tell": 5}, "on_each_pair's_order": {"agree": 0, "disagree": 0, "too_close_to_tell": 10}, "mean_difference": 0.0, "mean_absolute_difference_as_percent_of_the_mean_size": null, "mean_absolute_difference_in_changes_between_members_as_percent_of_their_mean_size": null}, "HSE06 against r²SCAN": {"on_each_member's_sign": {"agree": 0, "disagree": 0, "too_close_to_tell": 4}, "on_each_pair's_order": {"agree": 0, "disagree": 0, "too_close_to_tell": 6}, "mean_difference": -0.75, "mean_absolute_difference_as_percent_of_the_mean_size": null, "mean_absolute_difference_in_changes_between_members_as_percent_of_their_mean_size": null}}}, {"quantity": "the lattice's mean linear strain over the dopants' density, in Å³", "methods_and_checks": [{"for": ["0.926% of the Si sites (2.2×10²⁰ cm⁻³)", "1.56% of the Si sites (3.7×10²⁰ cm⁻³)", "3.12% of the Si sites (7.3×10²⁰ cm⁻³)", "3.7% of the Si sites (8.7×10²⁰ cm⁻³)"], "about": "r²SCAN in VASP 6.6.1 (our patched build): the stress of an ordered supercell, relaxed at the undoped lattice, over the host's stiffness. Against measured lattices, for 17 dopants in Si, Ge, diamond, GaAs, GaSb and two oxides, the median error in the strain over the dopants' density was 0.25 Å³, or 9%, with every sign right, which passed our check. In those oxides, Nb's in SrTiO₃ was 1% too large, and Sn's in In₂O₃ 37% too small. It has no layered host."}, {"for": ["6.25% of the Si sites (1.5×10²¹ cm⁻³)"], "about": "r²SCAN in VASP 6.6.1 (our patched build): the stress of an ordered supercell, relaxed at the undoped lattice, over the host's stiffness. Against measured lattices, for 17 dopants in Si, Ge, diamond, GaAs, GaSb and two oxides, the median error in the strain over the dopants' density was 0.25 Å³, or 9%, with every sign right, which passed our check. In those oxides, Nb's in SrTiO₃ was 1% too large, and Sn's in In₂O₃ 37% too small. It has no layered host. "}], "members": [{"member": "0.926% of the Si sites (2.2×10²⁰ cm⁻³)", "r²SCAN": 3.58}, {"member": "1.56% of the Si sites (3.7×10²⁰ cm⁻³)", "r²SCAN": 3.65}, {"member": "3.12% of the Si sites (7.3×10²⁰ cm⁻³)", "r²SCAN": 3.71}, {"member": "3.7% of the Si sites (8.7×10²⁰ cm⁻³)", "r²SCAN": 3.73}, {"member": "6.25% of the Si sites (1.5×10²¹ cm⁻³)", "r²SCAN": 3.72}]}]}